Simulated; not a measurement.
{"formula": "Rb2CmTe3O12", "space_group": "C2/m", "property": "altermagnetism and spin splitting", "method": {"name": "r²SCAN", "program": "dft", "known_error": "Its classing of a given order agreed with a second analysis for all 137 antiferromagnets in our tests, so it is as sure as the calculated order and structure."}, "notes": ["In the calculated order, spins are opposed in all of the Cm–Cm pairs at 7.25 Å and in none at 7.30 Å. The real crystal's pattern can be another.", "The values leave out spin–orbit coupling.", "The remaining notes are on the crystal's structure and ground state.", "Nearly all the compounds of Cm from which the hull is built are copies of like elements' compounds, so a missing competing phase is likelier than usual.", "A partly filled 5f shell has several states in r²SCAN, and a calculation can end in one that is up to 0.1 eV per atom above the lowest, with another gap and another ranking of the magnetic orders. An order of the 5f electrons can distort a crystal far more here than it really does: in our tests it strained a cubic one by 3.5%.", "The moments on curium are the spins alone, without the orbital moment, which opposes the spin and is usually as large or larger. The real moments on curium, and their order, may be quite different, or they may vanish.", "r²SCAN puts the filled 5f levels of curium too high and the empty ones too low, so the real gap may be much wider than r²SCAN's, as it was by 1.5 to 2 eV in our tests of three dioxides.", "r²SCAN can choose the wrong magnetic order, or give one to a crystal that really has none."], "caution": "The crystal's structure or ground state is in some doubt; see the notes after the results.", "values": {"is_altermagnet": false, "largest_spin_moment_within_a_sphere_μB": 5.58}, "structure": {"cell": {"a": 12.527, "b": 7.304, "c": 7.57, "beta": 123.61}, "sites": [["Rb", "4i", 0.3954, 0, 0.1498], ["Cm", "2a", 0, 0, 0], ["Te", "2c", 0, 0, 0.5], ["Te", "4f", 0.25, 0.25, 0.5], ["O", "4i", 0.0687, 0, 0.7949], ["O", "4i", 0.3107, 0, 0.5271], ["O", "8j", 0.1205, 0.1939, 0.5599], ["O", "8j", 0.1323, 0.2237, 0.2075]], "relaxed_in": "r²SCAN", "starting_structure": "a guess, made by putting other elements into another crystal's structure, with its cell estimated from like compounds, by learned potentials and a fit to DFT's volumes"}, "ground_state": {"method": "r²SCAN", "program": "dft", "energy_above_hull_meV_per_atom": 0, "magnetic_order": "antiferromagnetic"}, "notes_on_the_results": {"notes": ["It isn't an altermagnet, since a translation takes one spin's atoms to the other's, which makes the two spins' bands the same at every k-point. None of the orders that were searched is one.", "The remaining notes are on the crystal's structure and ground state.", "The crystal's relaxation began in space group R-3m with 18 atoms in the primitive cell, and didn't keep that symmetry.", "The ground state's band edges weren't searched for again with spin–orbit coupling, so its gap with that may be too wide."]}}